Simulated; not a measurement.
{"formula": "TiMnCoSi", "space_group": "F-43m", "property": "band gap under pressure", "method": {"name": "r²SCAN, from cells of slightly less and more volume with the shape and atoms relaxed, at 0 K", "program": "dft", "known_error": "In our tests of r²SCAN on nine mostly stiff crystals without moments, the gap's dE/d ln V was on average 1.0 eV from the measured one and its dE/dP 7 meV per GPa, though a soft crystal's error per GPa can be many times that."}, "notes": ["The remaining notes are on the crystal's structure and ground state.", "r²SCAN puts the magnetic metals Cr, Fe and Co too low in energy beside many of their compounds, so one that has been made can seem unstable, most of all where that element is among its competing phases.", "In an intermetallic compound, boride, carbide or silicide of a transition metal, the gap in r²SCAN can be too wide as well as too narrow."], "caution": "Some of these results are doubtful; see the notes after them.", "values": {"gap_slope_with_pressure_meV_per_GPa": 6.0, "gap_slope_with_log_volume_eV": -1.45, "least_direct_gap_slope_with_log_volume_eV": -0.76, "hydrostatic_bulk_modulus_GPa": 239}, "structure": {"cell": {"a": 5.677}, "sites": [["Ti", "4a", 0, 0, 0], ["Mn", "4c", 0.25, 0.25, 0.25], ["Co", "4d", 0.75, 0.75, 0.75], ["Si", "4b", 0.5, 0.5, 0.5]], "relaxed_in": "r²SCAN", "starting_structure": "a calculated one from the Open Quantum Materials Database"}, "ground_state": {"method": "r²SCAN", "program": "dft", "energy_above_hull_meV_per_atom": 65, "band_gap_eV": 0.61, "magnetic_order": "none"}, "notes_on_the_results": {"notes": ["With 2% less and more volume (steps of 0.02 in ln V), and the shape and atoms relaxed, the pressure changes by +4.99 and −4.58 GPa, which is a bulk modulus of 239 GPa.", "The r²SCAN gap changes by +29 meV when squeezed and by −28 meV when stretched, so dE/d ln V is −1.45 eV and dE/dP is 6.0 meV per GPa.", "The least direct gap changes by +15 meV when squeezed and by −15 meV when stretched, so its dE/d ln V is −0.76 eV and its dE/dP is 3.2 meV per GPa.", "A slope of under 1 eV in the volume is within the method's error, so even its sign is unsure."]}, "run_times": {"this_property": ["r²SCAN relaxation in a fixed cell, 3 runs (4 atoms, 9×9×9 k-mesh, 1 step): 4 to 5 s each on 4 vCPUs (AMD EPYC), summing to 14 s.", "r²SCAN single point with band energies, 3 runs (4 atoms, 8×8×8 k-mesh, bands at 33 k-points): 4 s each on 4 vCPUs (AMD EPYC), summing to 12 s.", "Together these used 1.7 vCPU-minutes."]}}